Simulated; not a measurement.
{"formula": "Rb3Hg2NiCl9", "space_group": "P-3m1", "property": "relaxed structure and formation energy", "method": {"name": "r²SCAN+U+rVV10 (U = 2.4 eV on Ni)", "program": "dft", "known_error": "On oxides and halides with a U in our tests, it missed measured formation enthalpies by 0.03 eV per atom and volumes by 2% on average. Its competing phases and elements may have used any of our builds. Put on one zero, their energies agreed within 0.13 meV per atom in nine of ten, but about one magnetic run in fifty ended in another state."}, "notes": ["A learned potential took the relaxation's first steps, and DFT finished it. No distortion of lower symmetry was looked for, except any that an order of spins or orbitals brings, so the crystal may be unstable against one.", "The values with spin–orbit coupling rest on a further run, with no atom moved and the spins started along c. All the others leave it out.", "The hull is built from a list of measured and predicted phases of these elements, in the same method. Most of those were relaxed by a learned potential and then loosely by DFT, which in a few left the potential's cell as it was.", "The energies of the metals with a U, and of O₂, F₂ and Cl₂, each have a shift that is fitted to measured formation enthalpies.", "A label such as Rb1 counts that element's sites, in the structure's order.", "The formation energy is relative to bcc Rb, solid Hg, Ni's fitted energy and Cl₂'s fitted energy.", "Our list of phases has no other structure of this formula, so none was compared.", "Its gap is called direct or indirect in the zone of the magnetic cell, which is twice as large as the crystal's primitive cell and folds its bands.", "In our tests on five chlorides and bromides, the gap in r²SCAN with a U was up to 1.5 eV too narrow.", "r²SCAN+U+rVV10 can choose the wrong magnetic order, or give one to a crystal that really has none."], "caution": "Some of these results are doubtful; see the notes after them.", "structure": {"cell": {"a": 7.217, "c": 8.848}, "sites": [["Rb", "1a", 0, 0, 0], ["Rb", "2d", "1/3", "2/3", 0.3336], ["Hg", "2d", "1/3", "2/3", 0.8204], ["Ni", "1b", 0, 0, 0.5], ["Cl", "3e", 0.5, 0, 0], ["Cl", "6i", 0.1578, 0.8422, 0.6565]], "relaxed_in": "r²SCAN+U+rVV10 (U = 2.4 eV on Ni)", "before_relaxation": {"source": "a calculated one from the Alexandria database", "space_group": "P-3m1", "cell": {"a": 7.342, "c": 8.994}, "sites": [["Rb", "1a", 0, 0, 0], ["Rb", "2d", "1/3", "2/3", 0.3347], ["Hg", "2d", "1/3", "2/3", 0.8185], ["Ni", "1b", 0, 0, 0.5], ["Cl", "3e", 0.5, 0, 0], ["Cl", "6i", 0.1559, 0.8441, 0.6548]]}}, "values": {"formation_energy_eV_per_atom": -1.415, "energy_above_hull_meV_per_atom": 45, "band_gap_eV": 0.83, "gap_is_direct": false, "least_direct_gap_eV": 0.88, "density_g_per_cm3": 4.31, "volume_Å3_per_atom": 26.6, "magnetic_order": "antiferromagnetic", "kind_of_order_is_decided_in_this_method": true, "net_moment_μB_per_formula_unit": 0.0, "formation_energy_with_spin_orbit_eV_per_atom": -1.411, "band_gap_with_spin_orbit_eV": 0.8, "dimensions_of_bonding": 3, "is_polar": false, "nearest_neighbours_Å": {"Ni–Cl": 2.41, "Hg–Cl": 2.62, "Rb–Cl": 3.6}, "neighbours": {"Rb1": "12 Cl (6 at 3.61 and 6 at 3.62 Å) [RbCl₁₂ cuboctahedron]", "Rb2": "12 Cl (3 at 3.60 and 9 at 3.61 Å) [RbCl₁₂ cuboctahedron]", "Hg": "6 Cl (3 at 2.62 and 3 at 2.63 Å) [HgCl₆ octahedron]", "Ni": "6 Cl at 2.41 Å [NiCl₆ octahedron]", "Cl1": "2 Hg at 2.62 Å (180° apart) and 4 Rb at 3.61 Å", "Cl2": "1 Ni at 2.41 Å, 1 Hg at 2.63 Å (Ni–Cl–Hg 178°) and 4 Rb (1 at 3.60, 2 at 3.61 and 1 at 3.62 Å)"}, "lowest_mixture_of_other_formulas": [{"formula": "RbHgCl3", "space_group": "Pnma", "share_of_atoms": 0.667, "formation_energy_eV_per_atom": -1.407, "structure_is_by_analogy": true}, {"formula": "RbNiCl3", "space_group": "P6_3/mmc", "share_of_atoms": 0.333, "formation_energy_eV_per_atom": -1.567, "structure_is_from": "the Materials Project"}], "energy_above_that_mixture_meV_per_atom": 45}, "notes_on_the_results": {"notes": ["Through its 6 Cl, Hg shares corners with 3 Hg (Hg–Cl–Hg 180°) and 3 Ni. Through its 6 Cl, Ni shares corners with 6 Hg. That count leaves out Rb.", "A non-collinear magnetic order, of which none was calculated, is likely to be lower.", "Occupations of the d shells' natural orbitals, out of 1 for each spin, with U = 2.4 eV on Ni: Ni, majority 1.00 × 3, 0.99 × 2 and minority 1.00 × 3, 0.18, 0.17."]}, "run_times": {"relaxation_and_ground_state": ["The learned potential PET-OMat, first guess at the structure, which DFT may not use (15 atoms): 11 s on 4 vCPUs (AMD EPYC).", "r²SCAN+U+rVV10 single point, 4 runs (15 atoms): from 11 s (36 k-points, light settings) to 27 s (36 k-points, spin-polarised) on 4 vCPUs (Intel Xeon), summing to 80 s.", "r²SCAN+U+rVV10 single point, 6 runs (spin-polarised): from 11 s (30 atoms, 18 k-points, light settings) to 60 s (30 atoms, 72 k-points) on 16 vCPUs (Intel Xeon), summing to 2.4 min.", "r²SCAN+U+rVV10 relaxation (15 atoms, 4×4×4 k-mesh, spin-polarised, 5 steps): 17 s on 16 vCPUs (Intel Xeon).", "r²SCAN+U+rVV10 single point with band energies, 3 runs (30 atoms, spin-polarised): from 22 s (18 k-points, bands at 11 k-points) to 2.1 min (72 k-points, bands at 84 k-points) on 16 vCPUs (Intel Xeon), summing to 3.5 min.", "r²SCAN+U+rVV10+SOC single point with band energies (30 atoms, 18 k-points, bands at 11 k-points): 63 s on 16 vCPUs (AMD EPYC).", "Together these used 2.0 vCPU-hours."]}}